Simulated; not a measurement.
{"formula": "LaPtGaAl2", "space_group": "I4mm", "property": "relaxed structure and formation energy", "method": {"name": "r²SCAN", "program": "dft", "known_error": "On alloys and other crystals with few anions or none in our tests, it missed measured formation enthalpies by 0.05 eV per atom and volumes by 1.5% on average. Its competing phases and elements may have used one too. Put on one zero, their energies agreed within 0.13 meV per atom in nine of ten, but about one magnetic run in fifty ended in another state."}, "notes": ["A learned potential took the relaxation's first steps, and DFT finished it. No distortion of lower symmetry was looked for, except any that an order of spins or orbitals brings, so the crystal may be unstable against one.", "The values with spin–orbit coupling rest on a further run, with no atom moved. All the others leave it out.", "The hull is built from a list of measured and predicted phases of these elements, in the same method. Most of those were relaxed by a learned potential and then loosely by DFT, which in a few left the potential's cell as it was.", "In our tests the cohesive energies of 22 transition metals missed by 0.4 eV per atom on average, and a compound carries its elements' errors in proportion.", "The states at the Fermi level are averaged over about 0.1 eV.", "The formation energy is relative to double hcp La, fcc Pt, α-Ga and fcc Al.", "Our list of phases has no other structure of this formula, so none was compared."], "values": {"formation_energy_eV_per_atom": -0.989, "energy_above_hull_meV_per_atom": 0, "cohesive_energy_eV_per_atom": 4.92, "band_gap_eV": 0.0, "states_at_fermi_level_per_eV_per_atom": 0.48, "unenhanced_sommerfeld_coefficient_mJ_per_K2_per_mol_of_atoms": 1.13, "density_g_per_cm3": 7.57, "volume_Å3_per_atom": 20.07, "magnetic_order": "none", "formation_energy_with_spin_orbit_eV_per_atom": -0.985, "band_gap_with_spin_orbit_eV": 0.0, "states_at_fermi_level_with_spin_orbit_per_eV_per_atom": 0.47, "dimensions_of_bonding": 3, "is_polar": true, "nearest_neighbours_Å": {"Pt–Al": 2.49, "Pt–Ga": 2.53, "La–Ga": 3.19}, "neighbours": {"La": "4 Ga at 3.19 Å, 8 Al (4 at 3.38 and 4 at 3.55 Å) and 4 Pt at 3.42 Å", "Pt": "4 Al at 2.49 Å, 1 Ga at 2.53 Å and 4 La at 3.42 Å", "Ga": "1 Pt at 2.53 Å, 4 Al at 2.71 Å and 4 La at 3.19 Å", "Al": "2 Pt at 2.49 Å, 2 Ga at 2.71 Å, 4 Al at 3.04 Å and 4 La (2 at 3.38 and 2 at 3.55 Å) [distorted cuboctahedron]"}, "lowest_mixture_of_other_formulas": [{"formula": "LaPt2Al4", "space_group": "Pnma", "share_of_atoms": 0.7, "formation_energy_eV_per_atom": -1.05, "structure_is_by_analogy": true}, {"formula": "LaGa2", "space_group": "P6/mmm", "share_of_atoms": 0.3, "formation_energy_eV_per_atom": -0.819, "structure_is_from": "the Materials Project"}], "energy_above_that_mixture_meV_per_atom": -8}, "structure": {"cell": {"a": 4.298, "c": 10.862}, "sites": [["La", "2a", 0, 0, 0], ["Pt", "2a", 0, 0, 0.3553], ["Ga", "2a", 0, 0, 0.5883], ["Al", "4b", 0, 0.5, 0.2403]], "relaxed_in": "r²SCAN", "before_relaxation": {"source": "a guess, made by putting other elements into another crystal's structure, and relaxing or resizing it with learned potentials", "space_group": "I4mm", "cell": {"a": 4.312, "c": 10.778}, "sites": [["La", "2a", 0, 0, 0], ["Pt", "2a", 0, 0, 0.3555], ["Ga", "2a", 0, 0, 0.5887], ["Al", "4b", 0, 0.5, 0.2422]]}}, "notes_on_the_results": {"notes": ["The relaxed crystal is itself among the listed phases, one built by analogy with a form of LaPtAl₂Si.", "No lower state came from starting with parallel or opposed spins."]}, "run_times": {"relaxation_and_ground_state": ["The learned potential PET-MAD, first guess at the structure, which DFT may not use (5 atoms): 12 s on 4 vCPUs (Intel Xeon).", "r²SCAN single point, 10 runs: from 7 s (5 atoms, 400 k-points, light settings) to 34 s (10 atoms, 200 k-points, spin-polarised, light settings) on 4 vCPUs (AMD EPYC), summing to 2.5 min.", "r²SCAN single point (10 atoms, 256 k-points, spin-polarised, light settings): 21 s on 16 vCPUs (AMD EPYC).", "r²SCAN relaxation (5 atoms, 400 k-points, 5 steps): 14 s on 4 vCPUs (AMD EPYC).", "r²SCAN single point with band energies (5 atoms, 512 k-points, bands at 199 k-points): 17 s on 4 vCPUs (AMD EPYC).", "r²SCAN single point with density of states (5 atoms, 243 k-points, 1,944-point k-mesh for the density of states): 12 s on 4 vCPUs (AMD EPYC).", "r²SCAN+SOC single point with density of states (5 atoms, 243 k-points, 1,944-point k-mesh for the density of states): 17 s on 16 vCPUs (AMD EPYC).", "Together these used 24 vCPU-minutes."]}}